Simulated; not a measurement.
{"formula": "Cs4KLiGa2F12", "space_group": "R-3m", "property": "lattice thermal conductivity", "of": {"temperature_K": 300}, "method": {"name": "the phonons' Boltzmann equation with three-phonon, four-phonon and isotope scattering, and wave-like tunnelling between branches, on forces from r²SCAN", "program": "The DFT code, phono3py 4.13 and FourPhonon 1.3, with our own scripts for the force constants", "known_error": "In our test of r²SCAN near 300 K on 7 crystals with such strongly damped phonons, it was typically a factor of 1.4 from the measured value, and mostly too low."}, "notes": ["The crystal is taken as perfectly ordered, and any mixing of its elements on one kind of site, as in a solid solution, would usually lower the conductivity, and greatly if their masses differ widely.", "The conductivity is a mean over directions, for the perfect lattice as it is at 0 K, whether or not that survives to this temperature.", "The force constants were fitted to the forces in 70 randomly displaced supercells, with Born charges found by perturbation theory with r²SCAN.", "The strongest bonds set the cubic forces' share, which says little of a loosely held atom.", "The carriers' medians are weighted by the heat that each mode carries, and that of the free path needn't be the product of the other two. These medians follow whichever modes still carry the heat, so more scattering can raise them.", "Branches are counted from the lowest at each wavevector.", "The phonons' mesh has 441 wavevectors, and a listed mode's share of the heat is that of all its equivalent wavevectors together. The modes nearest Γ also stand for the longer waves that the mesh misses, so their shares, and those of the lowest frequencies, depend on the mesh. The four-phonon rates are sampled at random, so the lifetime and share of a mode that is scattered mostly that way can be far off.", "Tunnelling between branches is in the conductivity, and is left out of the shares of the heat and of the medians.", "An element's sites are numbered in the order in which the structure lists them.", "Wavevectors q are in the reciprocal axes of the conventional cell.", "The remaining notes are on the crystal's structure and ground state.", "The gap of a halide in r²SCAN is typically 25 to 35% too narrow, by our tests."], "caution": "Some of these results are doubtful; see the notes after them.", "values": {"conductivity_W_per_m_K": 0.8, "conductivity_by_axis_W_per_m_K": {"a": 0.83, "b": 0.83, "c": 0.75}, "isotopically_pure_conductivity_W_per_m_K": 0.8, "conductivity_in_100_nm_grains_W_per_m_K": 0.72, "conductivity_by_axis_within_one_100_nm_grain_W_per_m_K": {"a": 0.74, "b": 0.74, "c": 0.69}, "frequency_below_which_heat_is_carried_in_100_nm_grains_cm-1": {"50%": 34, "90%": 105}, "percent_of_heat_by_the_lowest_three_branches_in_100_nm_grains": 68, "lattice_thermal_diffusivity_mm2_per_s": 0.39, "isochoric_heat_capacity_MJ_per_m3_K": 2.08, "heat_carriers": {"median_free_path_nm": 11, "median_speed_km_per_s": 1.8, "median_lifetime_ps": 6.0, "percent_of_heat_capacity_that_carries_half_the_heat": 0.65}, "frequency_below_which_heat_is_carried_cm-1": {"50%": 33, "90%": 89}, "percent_of_heat_by_frequency_cm-1": {"0 to 50": 76, "50 to 100": 15, "100 to 150": 2, "150 to 200": 1, "200 to 250": 0, "250 to 300": 2, "over 300": 3}, "percent_of_heat_by_branch": {"1": 18, "2": 25, "3": 29, "4": 3, "5": 3, "6": 2, "7 to 60": 21}, "modes_that_carry_the_most_heat": [{"branch": 3, "at": "q = (1/7, 0, 0)", "equivalent_wavevectors": 6, "frequency_cm-1": 31, "speed_km_per_s": 3.4, "lifetime_ps": 12, "percent_of_heat": 8.5}, {"branch": 3, "at": "q = (1/7, 0, 1/3)", "equivalent_wavevectors": 6, "frequency_cm-1": 32, "speed_km_per_s": 3.3, "lifetime_ps": 8.7, "percent_of_heat": 4.9}, {"branch": 3, "at": "q = (0, 1/7, 1/3)", "equivalent_wavevectors": 6, "frequency_cm-1": 33, "speed_km_per_s": 3.2, "lifetime_ps": 8.7, "percent_of_heat": 4.7}, {"branch": 3, "at": "q = (0, 0, 1/3)", "equivalent_wavevectors": 2, "frequency_cm-1": 14, "speed_km_per_s": 3.7, "lifetime_ps": 33, "percent_of_heat": 3.2}, {"branch": 2, "at": "q = (1/7, 0, 0)", "equivalent_wavevectors": 6, "frequency_cm-1": 17, "speed_km_per_s": 1.9, "lifetime_ps": 12, "percent_of_heat": 2.7}, {"branch": 2, "at": "q = (1/7, 1/7, 1/3)", "equivalent_wavevectors": 12, "frequency_cm-1": 30, "speed_km_per_s": 1.8, "lifetime_ps": 8.3, "percent_of_heat": 2.0}, {"branch": 3, "at": "q = (1/7, 0, 2/3)", "equivalent_wavevectors": 6, "frequency_cm-1": 38, "speed_km_per_s": 2.9, "lifetime_ps": 5.8, "percent_of_heat": 2.0}, {"branch": 3, "at": "q = (0, 1/7, 2/3)", "equivalent_wavevectors": 6, "frequency_cm-1": 38, "speed_km_per_s": 2.8, "lifetime_ps": 6.0, "percent_of_heat": 1.9}], "heat_capacity_weighted_anharmonic_linewidth_percent_of_frequency": 6.9, "that_linewidth_without_four_phonon_scattering_percent": 3.6, "cubic_forces_at_classical_thermal_displacements_percent_of_harmonic": 25, "four_phonon_percent_of_heat_carrying_phonons_scattering": 18, "tunnelling_percent_of_conductivity": 30}, "structure": {"cell": {"a": 6.311, "c": 30.552}, "sites": [["Cs", "6c", 0, 0, 0.1331], ["Cs", "6c", 0, 0, 0.2862], ["K", "3a", 0, 0, 0], ["Li", "3b", 0, 0, 0.5], ["Ga", "6c", 0, 0, 0.416], ["F", "18h", 0.1369, 0.8631, 0.4556], ["F", "18h", 0.143, 0.857, 0.6181]], "relaxed_in": "r²SCAN", "starting_structure": "a calculated one from the Materials Project"}, "ground_state": {"method": "r²SCAN", "program": "dft", "energy_above_hull_meV_per_atom": 0, "magnetic_order": "none"}, "notes_on_the_results": {"notes": ["The conductivity would be 20% higher without four-phonon scattering, and unchanged in the relaxation-time approximation.", "Our own correction for the longest sound waves, which phono3py's mesh samples poorly, gives 9% of the conductivity.", "The grains' walls are taken to scatter every phonon. The conductivity in grains includes 0.24 W/(m K) of tunnelling, which was calculated again with the walls' scattering added to the modes' widths. The values by axis within one grain include tunnelling.", "Tunnelling isn't calculated again for the mean values without four-phonon scattering and with one isotope of each element, but is held at 0.24 W/(m K).", "By the fitted force constants, the lowest optical mode at Γ is 49 cm⁻¹, moving the atoms mostly perpendicular to c, with 64% of its kinetic energy on Cs (45% on Cs2 and 19% on Cs1), 24% on F (19% on F2) and 12% on Ga; and the lowest mode of the waves that double the cell, at q = (0, 0, 3/2), is 26 cm⁻¹, moving the atoms mostly perpendicular to c, with 51% of its kinetic energy on Cs (44% on Cs2), 28% on F (21% on F2) and 16% on Ga. Under 40 cm⁻¹ the fit can be off by tens of cm⁻¹, and can hide a weak instability. A mode can be low because its atoms are heavy, so these shares needn't show which atom is held most loosely.", "At 300 K its phonons are strongly damped. Heat then also shifts their frequencies, which is left out, and can change the value by a third or more.", "A separate calculation of its harmonic spectrum, by frozen waves, found no imaginary mode at its own wavevectors."]}, "run_times": {"this_property": ["Drawing of randomly displaced supercells: 2 s on 4 vCPUs (Intel Xeon).", "r²SCAN single point, 56 runs: from 10 s (100 atoms, 2 k-points) to 38 s (100 atoms, 6 k-points) on 16 vCPUs (AMD EPYC), summing to 14 min.", "r²SCAN single point, 18 runs: from 18 s to 26 s (both of those: 80 atoms, 2 k-points) on 4 vCPUs (AMD EPYC), summing to 6.9 min.", "r²SCAN DFPT permittivity and Born charges with their ground state (20 atoms, 32 k-points, further k-points of its own for the field's response): 11 s on 16 vCPUs (AMD EPYC).", "phono3py and FourPhonon, phonon Boltzmann transport with three-phonon scattering and randomly sampled four-phonon processes, after a fit of force constants to given forces (20 atoms, 441 three-phonon q-points): 6.8 min on 16 vCPUs (AMD EPYC).", "Together these used 6.1 vCPU-hours."]}}